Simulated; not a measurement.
{"material": "amorphous SiO₂/largely crystalline HfO₂ with an oxide layer of 50% C and 50% Sr", "family": "dipole layers between amorphous silica and largely crystalline hafnia", "design": {"dopant": "C", "codopant": "Sr", "share": 50}, "added_cations_1e14_per_cm2": {"C": 3.63, "Sr": 3.63}, "method": "Learned potentials made this structure. NEP89 quenched the two films, and PET-MAD relaxed them, and then, with every mass set to 25 u, melted the middle of the stack at 5000 K, held it at 3200 K for 4.5 ps, cooled it to 1400 K in 9 ps and then to 100 K, and relaxed it. r²SCAN at 500 eV (PAW, Γ point, dipole correction) then relaxed it for up to 12 steps, towards 0.12 eV/Å. Atoms tagged 0 stayed where the potentials put them, and those tagged 2 moved as one body. The undoped stacks' and crystalline oxides' values were calculated beforehand in the DFT code, with the same PAW files. A threshold shift is the vacuum step of a blank, which is the same stack with a layer of HfO₂, less this stack's. In trials with C alone, no chain of bonds joined the silica to the hafnia in 12 of 16 cells. The shift of such a cell is that of two separate faces with the oxide between them, and not of a bonded gate stack. About half of the carbon was free CO₂.", "check_against_measurements": "This method missed its check: for six elements, differences between mean shifts were 0.32 V off, where 0.25 was allowed and predicting no change gives 0.44. That supports a large change's direction, and not its size. The other quantities are unchecked. No measured shift was compared for C. Measured with Sr alone, in other stacks: the most negative of five caps of unknown dose (Kirsch et al., Applied Physics Letters, 2008), whose shifts were 0.25 to 0.6 V in size (Sivasubramani et al., VLSI Symposium 2007).", "limits": "There is no silicon channel, gate metal or fixed charge, and the layer was put at the interface by hand. The potentials have no explicit long-range electrostatics. PET-MAD's energies favour large dipoles more than r²SCAN's do, so it probably exaggerates differences between layers. The slab's free faces can set its gap. The melt's height is fixed by an assumed volume for each oxide, which the added thickness mostly repeats.", "note": "This is one small glass. Its step scatters from glass to glass by 0.6 to 1.2 V, depending on the layer, so only the mean of many is a prediction. A state's shares are as the DFT code divides it among the atoms, and another division would give other shares.", "zero_of_the_shifts": "The blank only adds HfO₂ to HfO₂, which should shift nothing, yet its vacuum step lies 0.26 ± 0.05 V from that of the stack with no layer, for an unknown cause. So the zero of these shifts is unsure by about that much, and those from the blank were mostly more negative than the measured ones.", "threshold_shift_of_all_cells_V": {"mean": -0.908, "standard_error": 0.102, "cells": 125, "mean_from_the_stack_with_no_layer": -0.639}, "r2SCAN": {"vacuum_step_hafnia_less_silica_eV": 0.054, "slab_gap_eV": 3.914, "highest_filled_state_shares": {"O": 0.95, "Si": 0.0, "Hf": 0.05, "C": 0.0, "Sr": 0.0}, "lowest_empty_state_shares": {"O": 0.7, "Si": 0.23, "Hf": 0.01, "C": 0.01, "Sr": 0.05}, "threshold_shift_V": -1.437, "largest_force_left_eV_per_angstrom": 0.117, "dopants": {"C": {"effective_coordination_number": 2.47, "oxygen_bond_angstrom": 1.222, "share_of_its_oxygens_on_Si": 0.0, "share_of_its_oxygens_on_Hf": 0.4}, "Sr": {"effective_coordination_number": 4.71, "oxygen_bond_angstrom": 2.483, "share_of_its_oxygens_on_Si": 0.71, "share_of_its_oxygens_on_Hf": 0.29}}, "Si_O_Si_bridges": 42, "oxygens_on_one_Si": 12, "O_O_bonds": 0}, "structure_from_the_learned_potentials": {"cell_angstrom": [10.5, 10.5, 30.0], "elements": "O O O O O O O O Si O Si O O O Si O Si O O Si O Si O O Si Si Si O O O Si O O O Si O Si O O O Si O O O O O O O O Si Si Si Si O Si O O O O Si O O Si O Si O Si O O O Si Si Hf O O Hf Hf O O O O Hf O O O O O Hf O Hf O O O O Hf O O Hf O Hf O Hf O O O O O O Hf O O O O Hf Hf Hf O Hf O O Hf O O O Hf O Hf O O O Hf Hf O O Hf O Hf O O O Hf O Hf O O O C O O O Sr O O O C O Sr O C C O Sr Sr O", "tags": "00101010110110110010100000011110010101010110100010100010111100111010101121212222121221211112112121121212221122221211212211212212212211211112121111111111111111111111", "positions_angstrom": [[5.346, 7.885, 5.714], [6.791, 5.822, 6.115], [6.614, 8.684, 9.783], [0.037, 2.566, 6.93], [5.658, 5.303, 12.238], [3.437, 4.273, 8.349], [8.19, 5.599, 12.544], [1.665, 0.792, 5.962], [3.569, 8.839, 11.614], [6.483, 0.833, 10.554], [1.586, 2.216, 6.724], [7.327, 4.914, 10.199], [10.296, 7.03, 11.827], [2.336, 8.826, 7.461], [7.475, 10.278, 9.718], [1.547, 3.349, 9.89], [7.77, 0.373, 6.563], [4.191, 5.452, 6.091], [7.169, 3.034, 12.075], [1.474, 7.513, 7.937], [4.996, 1.634, 12.533], [8.383, 5.905, 6.384], [7.542, 0.557, 8.159], [5.347, 9.317, 7.911], [9.937, 8.491, 6.174], [5.214, 8.133, 9.026], [2.143, 9.734, 6.1], [0.064, 3.398, 11.996], [4.487, 8.57, 12.877], [10.484, 1.125, 13.265], [9.376, 6.578, 13.121], [5.153, 6.782, 8.11], [8.458, 3.424, 8.25], [2.416, 2.19, 12.549], [2.932, 2.97, 9.164], [3.254, 10.422, 11.354], [5.375, 6.476, 6.513], [6.848, 9.814, 18.828], [8.534, 5.994, 8.01], [2.161, 8.046, 11.947], [9.028, 3.075, 6.752], [7.444, 0.534, 13.045], [9.941, 4.915, 9.928], [8.937, 9.77, 6.264], [1.689, 5.428, 11.366], [9.098, 7.178, 5.638], [3.725, 9.862, 5.659], [1.899, 6.135, 7.158], [8.703, 9.958, 10.662], [8.52, 4.809, 9.12], [10.084, 9.706, 16.153], [2.922, 4.879, 6.918], [5.168, 9.394, 6.282], [10.449, 7.977, 7.629], [0.822, 4.937, 15.163], [0.84, 8.941, 5.395], [4.125, 8.137, 10.218], [1.072, 3.457, 14.356], [8.661, 8.025, 13.447], [0.824, 2.463, 13.096], [6.382, 10.398, 5.849], [2.355, 1.893, 8.111], [1.237, 7.002, 11.115], [3.871, 2.338, 10.31], [6.599, 1.491, 12.042], [8.192, 1.866, 6.055], [3.622, 1.461, 11.677], [2.261, 3.598, 6.127], [1.458, 7.293, 9.548], [8.988, 4.465, 5.9], [0.632, 4.271, 10.782], [7.048, 4.639, 11.805], [4.013, 2.489, 24.179], [6.957, 7.71, 20.965], [2.724, 4.242, 24.549], [9.19, 10.1, 13.483], [1.348, 4.24, 23.08], [0.225, 9.491, 22.783], [8.005, 5.984, 22.589], [8.0, 9.486, 22.588], [6.818, 2.513, 19.111], [4.01, 9.489, 24.18], [9.564, 6.026, 18.724], [5.478, 5.99, 22.782], [5.164, 7.739, 24.601], [4.049, 4.092, 20.909], [2.751, 9.489, 22.597], [5.433, 4.27, 19.413], [8.62, 10.107, 15.421], [0.255, 4.339, 18.817], [9.369, 4.349, 20.553], [7.969, 7.738, 24.541], [4.023, 0.616, 20.55], [2.33, 8.167, 17.389], [1.347, 7.742, 23.081], [1.925, 7.717, 20.875], [2.719, 0.739, 24.551], [2.567, 9.632, 20.462], [5.85, 4.585, 17.277], [4.015, 5.989, 24.177], [9.402, 8.002, 20.177], [6.599, 4.24, 23.074], [6.85, 4.341, 20.934], [10.41, 7.742, 24.605], [5.166, 4.239, 24.602], [2.721, 7.742, 24.553], [1.588, 2.54, 18.837], [1.53, 4.19, 20.828], [9.258, 9.489, 24.172], [2.755, 5.993, 22.596], [0.228, 2.491, 22.783], [5.474, 9.491, 22.784], [4.384, 5.997, 19.323], [9.26, 2.49, 24.173], [5.619, 0.893, 19.331], [0.258, 1.019, 18.933], [5.161, 0.74, 24.604], [2.9, 2.49, 20.422], [7.968, 0.742, 24.537], [10.408, 0.74, 24.601], [0.369, 7.642, 18.731], [0.066, 0.46, 17.034], [7.971, 4.242, 24.55], [4.345, 8.73, 16.654], [6.591, 0.741, 23.072], [8.002, 2.498, 22.589], [7.98, 9.445, 20.476], [0.231, 5.992, 22.788], [10.413, 4.238, 24.603], [1.505, 0.85, 20.92], [1.345, 0.74, 23.079], [9.26, 5.988, 24.175], [6.968, 5.744, 18.746], [0.467, 4.613, 16.69], [6.594, 7.741, 23.071], [4.342, 2.526, 18.906], [2.844, 5.817, 20.471], [6.748, 0.73, 20.993], [9.23, 0.648, 20.272], [2.753, 2.487, 22.598], [8.255, 6.088, 20.352], [5.476, 2.491, 22.784], [8.304, 2.599, 20.418], [9.521, 2.655, 18.725], [2.176, 5.774, 14.802], [1.573, 5.972, 18.901], [6.624, 5.58, 17.445], [9.876, 8.409, 17.121], [0.388, 9.377, 14.764], [3.127, 1.101, 16.058], [2.542, 8.164, 14.855], [6.251, 1.193, 16.677], [7.001, 6.38, 16.579], [4.016, 3.114, 15.34], [7.032, 1.983, 16.296], [1.0, 9.58, 19.202], [6.615, 7.766, 12.098], [3.771, 9.269, 18.736], [3.557, 2.113, 15.715], [3.477, 8.698, 17.593], [7.784, 2.743, 15.884], [3.545, 4.59, 13.218], [6.932, 8.75, 16.7], [10.142, 5.803, 14.306]]}, "structure_after_r2SCAN": {"cell_angstrom": [10.5, 10.5, 30.0], "elements": "O O O O O O O O Si O Si O O O Si O Si O O Si O Si O O Si Si Si O O O Si O O O Si O Si O O O Si O O O O O O O O Si Si Si Si O Si O O O O Si O O Si O Si O Si O O O Si Si Hf O O Hf Hf O O O O Hf O O O O O Hf O Hf O O O O Hf O O Hf O Hf O Hf O O O O O O Hf O O O O Hf Hf Hf O Hf O O Hf O O O Hf O Hf O O O Hf Hf O O Hf O Hf O O O Hf O Hf O O O C O O O Sr O O O C O Sr O C C O Sr Sr O", "tags": "00101010110110110010100000011110010101010110100010100010111100111010101121212222121221211112112121121212221122221211212211212212212211211112121111111111111111111111", "positions_angstrom": [[5.346, 7.885, 5.714], [6.791, 5.822, 6.115], [6.614, 8.7, 9.799], [0.037, 2.566, 6.93], [5.581, 5.286, 12.12], [3.437, 4.273, 8.349], [8.126, 5.586, 12.401], [1.665, 0.792, 5.962], [3.49, 8.892, 11.525], [6.369, 0.843, 10.466], [1.586, 2.216, 6.724], [7.273, 4.878, 10.115], [10.189, 7.13, 11.587], [2.336, 8.826, 7.461], [7.402, 10.292, 9.718], [1.547, 3.383, 9.856], [7.77, 0.373, 6.563], [4.191, 5.452, 6.091], [7.057, 3.025, 11.986], [1.474, 7.513, 7.937], [4.882, 1.631, 12.493], [8.383, 5.905, 6.384], [7.542, 0.557, 8.159], [5.347, 9.317, 7.911], [9.937, 8.491, 6.174], [5.214, 8.133, 9.026], [2.143, 9.734, 6.1], [-0.043, 3.463, 11.856], [4.377, 8.694, 12.813], [10.331, 1.211, 12.962], [9.284, 6.645, 12.887], [5.153, 6.782, 8.11], [8.458, 3.424, 8.25], [2.313, 2.17, 12.408], [2.932, 2.97, 9.164], [3.179, 10.446, 11.171], [5.375, 6.476, 6.513], [7.067, 10.153, 18.112], [8.534, 5.994, 8.01], [2.092, 8.108, 11.86], [9.028, 3.075, 6.752], [7.284, 0.524, 12.926], [9.956, 4.981, 9.841], [8.937, 9.77, 6.264], [1.641, 5.475, 11.337], [9.098, 7.178, 5.638], [3.725, 9.862, 5.659], [1.899, 6.135, 7.158], [8.643, 10.072, 10.727], [8.52, 4.809, 9.12], [10.182, 9.9, 15.55], [2.922, 4.879, 6.918], [5.168, 9.394, 6.282], [10.449, 7.977, 7.629], [0.828, 5.042, 14.807], [0.84, 8.941, 5.395], [4.118, 8.128, 10.196], [1.05, 3.509, 14.135], [8.519, 8.047, 13.195], [0.728, 2.504, 12.919], [6.382, 10.398, 5.849], [2.355, 1.893, 8.111], [1.195, 7.028, 11.063], [3.888, 2.356, 10.277], [6.464, 1.498, 11.966], [8.192, 1.866, 6.055], [3.538, 1.457, 11.599], [2.261, 3.598, 6.127], [1.505, 7.299, 9.514], [8.988, 4.465, 5.9], [0.624, 4.33, 10.713], [6.977, 4.624, 11.712], [4.158, 2.853, 23.427], [7.082, 8.041, 20.189], [2.869, 4.606, 23.797], [9.114, 10.122, 12.938], [1.492, 4.605, 22.328], [0.37, 9.855, 22.031], [8.15, 6.348, 21.837], [8.144, 9.85, 21.836], [6.951, 2.819, 18.317], [4.154, 9.853, 23.428], [9.739, 6.381, 18.196], [5.623, 6.354, 22.03], [5.308, 8.103, 23.848], [4.215, 4.433, 20.099], [2.896, 9.853, 21.845], [5.573, 4.578, 18.576], [8.668, 10.193, 14.952], [0.373, 4.642, 18.338], [9.452, 4.638, 19.933], [8.114, 8.102, 23.789], [4.194, 0.99, 19.85], [2.649, 8.365, 17.0], [1.491, 8.106, 22.329], [2.068, 8.064, 20.083], [2.863, 1.103, 23.799], [2.761, 10.003, 19.742], [5.904, 4.795, 16.409], [4.16, 6.353, 23.425], [9.585, 8.383, 19.566], [6.743, 4.604, 22.322], [6.954, 4.738, 20.116], [10.555, 8.106, 23.852], [5.31, 4.604, 23.85], [2.866, 8.106, 23.801], [1.74, 2.86, 18.129], [1.692, 4.536, 20.133], [9.403, 9.853, 23.42], [2.9, 6.357, 21.844], [0.372, 2.855, 22.031], [5.619, 9.855, 22.032], [4.579, 6.344, 18.525], [9.405, 2.854, 23.421], [5.764, 1.18, 18.573], [0.411, 1.342, 18.21], [5.306, 1.104, 23.852], [3.064, 2.816, 19.684], [8.113, 1.106, 23.785], [10.553, 1.104, 23.849], [0.609, 7.955, 18.23], [0.183, 0.722, 16.321], [8.116, 4.606, 23.798], [4.603, 8.85, 16.084], [6.736, 1.105, 22.32], [8.147, 2.862, 21.837], [8.166, 9.789, 19.761], [0.375, 6.356, 22.036], [10.557, 4.602, 23.851], [1.67, 1.207, 20.184], [1.49, 1.105, 22.327], [9.404, 6.352, 23.423], [7.141, 6.02, 17.757], [0.42, 4.804, 16.299], [6.739, 8.105, 22.319], [4.477, 2.82, 18.132], [3.06, 6.157, 19.717], [6.912, 1.111, 20.236], [9.405, 0.958, 19.562], [2.898, 2.851, 21.845], [8.318, 6.391, 19.642], [5.62, 2.855, 22.032], [8.404, 2.873, 19.676], [9.666, 2.963, 18.078], [2.21, 5.818, 14.462], [1.749, 6.235, 18.214], [6.738, 5.759, 16.499], [10.163, 8.624, 16.557], [0.4, 9.456, 14.14], [3.1, 0.983, 16.167], [2.499, 8.199, 14.568], [6.218, 1.335, 16.011], [7.109, 6.465, 15.536], [3.738, 3.067, 15.391], [7.079, 2.042, 15.629], [1.222, 9.952, 18.477], [6.382, 7.637, 12.196], [4.125, 9.618, 18.131], [3.41, 2.041, 15.825], [3.798, 8.916, 17.066], [7.896, 2.734, 15.217], [3.648, 4.424, 13.278], [7.134, 8.775, 16.202], [10.172, 5.902, 13.977]]}, "run_times": ["melt and quench of 2 cells with the learned potential PET-MAD, 64 runs (164 atoms): 3,120 to 6,365 s each on 4 vCPUs (AMD EPYC, Intel Xeon).", "r²SCAN relaxation, 126 runs (164 atoms): 110 to 1,113 s each on 16 vCPUs (AMD EPYC, Intel Xeon).", "HSE06 single point, 4 runs (164 atoms): 417 to 576 s each on 16 vCPUs (AMD EPYC)."]}